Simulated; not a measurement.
{"film": "amorphous In–Ga–Zn oxide (In:Ga:Zn = 2:1:1)", "defect": "an oxygen vacancy", "method": "Plane-wave PAW DFT in VASP 6.6.1, with the potentials In_d, Ga_d_GW, Zn, O and H, at 450 eV, in a periodic amorphous cell of about 72 metal atoms, made self-consistent at the one k-point (¼, ¼, ¼). Each run begins with a rough one in PBEsol, which in a charged cell gives a BRMIX warning, as it starts from neutral atoms. Every run is a single point at a structure that r²SCAN relaxed in our DFT code, in a cell that a learned potential had quenched. A defect's structure is a minimum from a search about one site. It needn't be the lowest there, nor its charge the stable one. The cell has one defect for about 100 O, and a uniform background cancels any charge. Its O are matched to the perfect film's by the least movement, which also names any vacant site, and a distance from the defect is from the nearest of that site and its H. r²SCAN and LAK are meta-GGAs, and HSE06 is a screened hybrid. A quadrupole coupling, as NMR sees it, is C_Q = eQV_zz/h, where V_zz is the largest principal value in size of the electric field gradient at the nucleus, with the atoms at rest and no spin. η is that tensor's asymmetry, from 0 to 1, and near 1 the sign of C_Q means little. Q is 2.85783 for ²H, −25.58 for ¹⁷O, 772 for ¹¹⁵In, 107 for ⁷¹Ga and 122 for ⁶⁷Zn, in mb (Pyykkö, Mol. Phys. 116, 1328, 2018), the last good to 8%. The cores are frozen, so their polarisation is left out. The atoms described are any H, any hydroxyl's O, the nearest metal to any H on metal and, where electrons are trapped, the nearby metal or pair of metals whose spheres gain most s electrons in r²SCAN. Beside an H, those must also match the metals that hold the electrons in our DFT code. If that leaves no O or no metal, the most changed one is added, which is that within 4 Å whose 1s level the defect moves most, up or down. In, Ga and Zn count as bonded to O within 2.65, 2.35 and 2.5 Å, and to H within 2.45, 2.2 and 2.25, and H to O within 1.3.", "film's_making": "The film is modelled by 8 cubic, periodic and stoichiometric cells of 171 atoms, with no surface and no hydrogen of their own. A learned potential cooled each from a melt, at 10 K/ps from 1,900 to 700 K, at no pressure. r²SCAN relaxed the cells to zero pressure, though a cube keeps a shear stress of about 1 GPa, and aged them: it put a vacancy (neutral, and +2) or a proton at each O, or a hydride beside each metal atom, relaxed, undid that and relaxed again, and kept any form that was over 0.04 eV lower with no O–O or metal–metal bond. A wider search can still find lower ones. A sputtered or ALD film isn't made so, and its structure may differ.", "known_errors": "Against PySCF's r²SCAN with all electrons in 11 small molecules, the gradients at In, Ga and Zn were on average 10 to 12% too small with the usual potentials, and 2 to 4% with semicore ones, which free the next s and p shells. With either they were about 4% too small at O, and 3% too large at H. In four cells of amorphous InGaZnO₄, semicore potentials raised In's by 10%, Ga's by 9% and Zn's by 4%. No value here is corrected for that. In five defects' cells with the usual potentials, a cutoff of 600 eV or four k-points moved an element's in r²SCAN by under 1% on average. No larger cell was tried, and no second code has repeated a film.", "lab_check": "Against seven measured couplings of Zn, Ga and O in crystalline oxides and hydroxides, r²SCAN's median miss was 20%, which misses our bar of 15%, LAK's 20% and HSE06's 18%. r²SCAN's were 20 to 26% too small at three Ga, 43% at the one Zn, and up to 17% too large at three O. With semicore potentials, which we tried afterwards, its median miss was 18%. We found none at In or H, or in a film.", "series": "Quadrupole couplings: oxygen vacancies in amorphous In–Ga–Zn oxide (In:Ga:Zn = 2:1:1)", "cell": {"name": "cell 7, site 149", "atoms_with_no_defect": "In36 Ga18 Zn18 O99", "side_Å": 13.11, "film's_density_g/cm³": 6.1}, "charge": "0", "metals_about_the_vacant_site_in_the_perfect_film": "In3Zn", "atoms_within_4_Å_of_the_defect_or_described_below,_by_their_numbers_in_this_cell,_xyz_in_Å": "the vacant site: 0.00 0.00 0.00; Zn 67: -1.02 -0.28 1.13; In 28: -0.40 -1.57 -1.32; In 21: 2.11 -0.23 0.01; O 120: -1.85 1.46 0.45; In 33: -0.01 2.47 0.70; O 160: 0.01 0.39 2.61; O 161: 1.46 -2.19 -0.50; O 76: 1.93 1.85 0.28; O 108: 0.55 -0.35 -2.77; O 92: -2.49 -1.00 -1.57; O 78: 0.04 2.83 -1.60; O 80: -2.55 -1.39 1.57; O 148: 2.73 -1.06 1.83; In 32: -3.17 0.90 -1.03; Zn 71: 1.18 -1.03 3.17; Zn 57: -1.29 -2.94 2.05; O 134: 3.47 -0.43 -1.56; O 84: 0.52 -2.79 2.60", "about_this_form": ["In r²SCAN this form's highest filled level lies over the conduction edge or within 0.3 eV of it, so in a larger cell the band may take its electrons."], "nuclei": [{"nucleus": "¹⁷O of atom 76", "is": "the most changed O within 4 Å", "neighbours_(and_how_many_O_each_metal_has)": "In at 2.08 Å (5 O), In at 2.10 Å (4 O), In at 2.27 Å (4 O), In at 2.30 Å (5 O)", "from_the_defect_Å": 2.69, "in_the_perfect_film": "In at 2.10 Å (6 O), In at 2.15 Å (5 O), In at 2.19 Å (4 O), In at 2.25 Å (5 O)", "moved_from_there_Å": 0.1, "in_the_perfect_film_in_r²SCAN": {"C_Q_MHz": -1.04, "η": 0.58}, "C_Q_MHz": {"r²SCAN": -2.21, "LAK": -2.05, "HSE06": 2.28}, "η": {"r²SCAN": 1.0, "LAK": 0.9, "HSE06": 0.98}}, {"nucleus": "¹¹⁵In of atom 28", "is": "a metal with a share of the trapped electrons", "neighbours": "O at 2.11, 2.12, 2.13 and 2.18 Å; nearest metal Zn at 2.83 Å", "from_the_defect_Å": 2.09, "in_the_perfect_film": "O at 2.09, 2.11, 2.12, 2.14 and 2.16 Å; nearest metal In at 3.14 Å", "moved_from_there_Å": 0.15, "s_electrons_gained_in_r²SCAN": 0.08, "in_the_perfect_film_in_r²SCAN": {"C_Q_MHz": 175, "η": 0.38}, "C_Q_MHz": {"r²SCAN": 141, "LAK": 145, "HSE06": 153}, "η": {"r²SCAN": 0.6, "LAK": 0.62, "HSE06": 0.63}}, {"nucleus": "⁶⁷Zn of atom 67", "is": "a metal with a share of the trapped electrons", "neighbours": "O at 1.93, 1.94 and 2.04 Å; nearest metal Zn at 2.83 Å", "from_the_defect_Å": 1.55, "in_the_perfect_film": "O at 1.89, 1.89, 1.99 and 2.07 Å; nearest metal In at 2.89 Å", "moved_from_there_Å": 0.49, "s_electrons_gained_in_r²SCAN": 0.05, "in_the_perfect_film_in_r²SCAN": {"C_Q_MHz": 27.2, "η": 0.66}, "C_Q_MHz": {"r²SCAN": -17.1, "LAK": -16.4, "HSE06": -16.9}, "η": {"r²SCAN": 0.71, "LAK": 0.7, "HSE06": 0.69}}], "other_atoms_within_4_Å": {"columns": "the atom (and its neighbours), its distance from the defect in Å, C_Q in MHz in the perfect film in r²SCAN, the same here in r²SCAN, LAK and HSE06, and η here in r²SCAN", "rows": ["In 21 (4 O, was 5 O) 2.12 92 240 231 244 0.48", "O 120 (In3Zn) 2.39 -3.09 -3.62 -3.43 -3.90 0.94", "In 33 (5 O, was 6 O) 2.57 -244 220 218 231 0.92", "O 160 (InZn2) 2.63 3.82 3.40 3.00 3.56 0.32", "O 161 (In3Zn) 2.68 -1.50 1.65 1.46 1.76 0.39", "O 108 (In2Ga) 2.84 4.65 4.75 4.40 4.96 0.27", "O 92 (In4) 3.11 -2.37 -2.31 -2.23 -2.33 0.93", "O 78 (In3Zn) 3.25 2.95 2.83 2.70 2.92 0.62", "O 80 (InGaZn2) 3.30 3.28 2.90 2.74 3.06 0.78", "O 148 (In3Zn) 3.45 2.62 2.46 2.21 2.66 0.39", "In 32 (4 O) 3.46 -260 -286 -282 -304 0.65", "Zn 71 (4 O) 3.54 -15.3 -14.8 -15.1 -15.5 0.99", "Zn 57 (4 O) 3.81 23.1 20.9 21.2 21.5 0.70", "O 134 (In2Ga) 3.83 5.30 5.31 4.95 5.53 0.53", "O 84 (InZn2) 3.85 2.76 3.10 2.94 3.25 0.64"]}, "run_times": ["r²SCAN ground state, with core levels and field gradients, in VASP, 2 runs (170 to 171 atoms): 644 to 651 s each on 16 vCPUs (AMD EPYC, Intel Xeon).", "LAK ground state, with core levels and field gradients, in VASP (170 atoms): 912 s on 16 vCPUs (AMD EPYC).", "HSE06 ground state, with core levels and field gradients, in VASP (170 atoms): 3,117 s on 16 vCPUs (AMD EPYC)."]}